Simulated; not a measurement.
{"series": "A molecule breaks one of a surface atom's bonds (the etchant: X₂; the proton's relay: none; the surface: Si(100)-(2×1), with one X on each dimer atom; the site: 1; the bond: to *SiX (a dimer bond); the atom's end groups: X; the atom's bonds to the solid: 3; the reacting element: C)", "what_changes": "the halogen X", "about": "These values are gathered from the members' own records, and the series may have further members that aren't given here. A pair of members is compared in the methods that have both. The methods disagree on it if two put it in opposite orders, each by more than any stated margin, and it's otherwise too close to tell if one is within that margin. Signs are counted likewise. A percentage is null where the mean size is within the margin. Agreement between methods doesn't show that they're right.", "quantities": [{"quantity": "the reaction energy, in eV", "methods_and_checks": ["Plane-wave PAW DFT on slabs in VASP 6.6.1, with no zero-point terms. A learned potential proposed the structures, r²SCAN+rVV10 converged them, and any other method is a single point on those. Where 17 saddles from the same search were set against experiments, mostly for small molecules on silicon and metals, r²SCAN+rVV10's energy from the gas was off by 0.38 eV on average (70% of their mean size), and too low in 16. Against seven measured activation energies of eliminations from silanes, halodisilanes and germanes in the gas, r²SCAN+rVV10 with zero-point terms was off by 0.18 eV on average (8%), and missed our mark on the changes between like reactions (0.28 eV off, or about 100% of their mean size). On those molecules ωB97M-V (7%) and CCSD(T) (5%) met our marks. The highest step of one atom's removal didn't predict the measured activation energies of eight whole etches of Si and SiO₂, and missed our mark. Three of those, all by halogens or their atoms, had a stage for which no path to a stable product was found, and the other five were off by 0.8 eV on average (about 80%). These checks, and any counts of repeated searches, are from calculations in our DFT code, another code. The quickest 26 of 28 steps that were searched afresh in both codes had the same sort of outcome, though in one a search found only a part of the path. Their r²SCAN+rVV10 barriers and other energies differed by a mean 0.018 eV (under 2%), and by at most 0.05 eV but for two reaction energies (0.13 and 0.28 eV), whose searches probably found different products. The other 2 weren't compared. RPBE has no dispersion term, so can put a state that dispersion binds, as it does a large adsorbed molecule, far too high. The methods' agreement is therefore also counted without it."], "members": [{"member": "F", "note": "Its own record lists a doubt. A search for the etchant's first reaction there has a record of its own.", "r²SCAN+rVV10": -7.18, "HSE06-D3(BJ)": -6.96, "rev-vdW-DF2": -6.72, "RPBE": -6.07}, {"member": "Cl", "note": "Its own record lists a doubt. A search for the etchant's first reaction there has a record of its own.", "r²SCAN+rVV10": -1.28, "HSE06-D3(BJ)": -1.26, "rev-vdW-DF2": -1.22, "RPBE": 0.2}], "agreement": {"margin": 0.03, "all methods but RPBE": {"on_each_member's_sign": {"agree": 2, "disagree": 0}, "on_each_pair's_order": {"agree": 1, "disagree": 0}}, "all methods": {"on_each_member's_sign": {"agree": 1, "disagree": 1}, "on_each_pair's_order": {"agree": 1, "disagree": 0}}, "HSE06-D3(BJ) against r²SCAN+rVV10": {"on_each_member's_sign": {"agree": 2, "disagree": 0}, "on_each_pair's_order": {"agree": 1, "disagree": 0}, "mean_difference": 0.12, "mean_absolute_difference_as_percent_of_the_mean_size": 2.8, "mean_absolute_difference_in_changes_between_members_as_percent_of_their_mean_size": 3.4}, "rev-vdW-DF2 against r²SCAN+rVV10": {"on_each_member's_sign": {"agree": 2, "disagree": 0}, "on_each_pair's_order": {"agree": 1, "disagree": 0}, "mean_difference": 0.26, "mean_absolute_difference_as_percent_of_the_mean_size": 6.1, "mean_absolute_difference_in_changes_between_members_as_percent_of_their_mean_size": 6.8}, "RPBE against r²SCAN+rVV10": {"on_each_member's_sign": {"agree": 1, "disagree": 1}, "on_each_pair's_order": {"agree": 1, "disagree": 0}, "mean_difference": 1.29, "mean_absolute_difference_as_percent_of_the_mean_size": 30.6, "mean_absolute_difference_in_changes_between_members_as_percent_of_their_mean_size": 6.3}}}]}